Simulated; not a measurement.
{"series": "ZrO2 with 2n La on cation sites, n Ce on cation sites and n anion vacancies, in a cell of 32 formula units, stress-free", "what_changes": "the number n", "about": "These values are gathered from the members' own records, and the series may have further members that aren't given here. A pair of members is compared in the methods that have both. The methods disagree on it if two put it in opposite orders, each by more than any stated margin, and it's otherwise too close to tell if one is within that margin. Signs are counted likewise. A percentage is null where the mean size is within the margin. Agreement between methods doesn't show that they're right.", "quantities": [{"quantity": "the monoclinic (P2₁/c) phase's energy over the polar phase's, in meV per formula unit", "methods_and_checks": ["DFT, from structures that the learned potential PET-MAD proposed. Each semilocal functional has its own relaxations, and any other method is a single point on those of r²SCAN+rVV10. The nearest checks against measurements follow, for r²SCAN+rVV10. The tetragonal phase's energy over the monoclinic's at 0 K, against the heats of that change in hot HfO2 and ZrO2: 28% too high on 2 values (mark 30%); the change is 98% off. This missed our marks. Whether the dopants with which one lab found a high remanent polarisation (Y, La, Sr, Ba, Nd, Sm and Er) favour polar over monoclinic HfO2, at 6.25%, more than those with a low one (Al, Ga, In, Mg, Co and Ni): 42 of 42 pairs go the right way. This met our marks. The order within either group wasn't tested. Which way HfO2's phases move with more Y, Sr, Ba, Mg or Ce, against experiment: 5 of 6 go the right way. This met our marks. The wrong one is Mg's."], "members": [{"member": "n = 0 (Zr32O64)", "r²SCAN+rVV10": -34.2, "r²SCAN": -50.4, "PBEsol": -52.7, "LDA": -39.5, "HSE06": -62.7, "RPA@r²SCAN": -39.3}, {"member": "n = 1 (Zr29La2CeO63)", "r²SCAN+rVV10": -7.6, "r²SCAN": -20.7, "PBEsol": -22.4, "LDA": -9.6, "HSE06": -28.9}, {"member": "n = 2 (Zr26La4Ce2O62)", "note": "Its own record lists a doubt. The cell that is listed as the polar phase is strongly distorted, and lies 39% of the way to the tetragonal phase.", "r²SCAN": 28.6, "PBEsol": 27.7, "LDA": 47.2, "HSE06": 16.6}]}, {"quantity": "the tetragonal (P4₂/nmc) phase's energy over the polar phase's, in meV per formula unit", "methods_and_checks": ["DFT, from structures that the learned potential PET-MAD proposed. Each semilocal functional has its own relaxations, and any other method is a single point on those of r²SCAN+rVV10. The nearest checks against measurements follow, for r²SCAN+rVV10. The tetragonal phase's energy over the monoclinic's at 0 K, against the heats of that change in hot HfO2 and ZrO2: 28% too high on 2 values (mark 30%); the change is 98% off. This missed our marks. Whether the dopants with which one lab found a high remanent polarisation (Y, La, Sr, Ba, Nd, Sm and Er) favour polar over monoclinic HfO2, at 6.25%, more than those with a low one (Al, Ga, In, Mg, Co and Ni): 42 of 42 pairs go the right way. This met our marks. The order within either group wasn't tested. Which way HfO2's phases move with more Y, Sr, Ba, Mg or Ce, against experiment: 5 of 6 go the right way. This met our marks. The wrong one is Mg's."], "members": [{"member": "n = 0 (Zr32O64)", "r²SCAN+rVV10": 26.8, "r²SCAN": 30.4, "PBEsol": 26.0, "LDA": 10.1, "HSE06": 31.7, "RPA@r²SCAN": 24.3}, {"member": "n = 1 (Zr29La2CeO63)", "r²SCAN+rVV10": -3.7, "r²SCAN": 0.9, "PBEsol": -6.5, "LDA": -22.8, "HSE06": 1.0}, {"member": "n = 2 (Zr26La4Ce2O62)", "note": "Its own record lists a doubt. The cell that is listed as the polar phase is strongly distorted, and lies 39% of the way to the tetragonal phase. The cell that is listed as tetragonal is so only on average. It has distorted with the cell's own period, and only 46% of the Hf and Zr that could have eight bonds keep them. An undistorted tetragonal phase would lie higher.", "r²SCAN": -17.7, "LDA": -31.4, "HSE06": -17.4}]}, {"quantity": "the polar phase's gap, in eV", "methods_and_checks": ["DFT, from structures that the learned potential PET-MAD proposed. Each semilocal functional has its own relaxations, and any other method is a single point on those of r²SCAN+rVV10. The gap counts a defect's level. The nearest checks against measurements follow. The HSE06 gap, against a film of Hf0.5Zr0.5O2: 6% too high on 1 value (mark 10%). This met our marks."], "members": [{"member": "n = 0 (Zr32O64)", "r²SCAN+rVV10": 4.4, "r²SCAN": 4.4, "PBEsol": 3.87, "LDA": 3.9, "HSE06": 5.52, "G₀W₀@r²SCAN": 5.76}, {"member": "n = 1 (Zr29La2CeO63)", "r²SCAN+rVV10": 2.36, "r²SCAN": 2.32, "PBEsol": 2.08, "LDA": 2.14, "HSE06": 3.96}, {"member": "n = 2 (Zr26La4Ce2O62)", "note": "Its own record lists a doubt. The cell that is listed as the polar phase is strongly distorted, and lies 39% of the way to the tetragonal phase.", "r²SCAN+rVV10": 2.01, "r²SCAN": 1.99, "PBEsol": 1.78, "LDA": 1.81, "HSE06": 3.47}], "agreement": {"margin": 0.03, "all methods": {"on_each_member's_sign": {"agree": 3, "disagree": 0}, "on_each_pair's_order": {"agree": 3, "disagree": 0}}, "r²SCAN against r²SCAN+rVV10": {"on_each_member's_sign": {"agree": 3, "disagree": 0}, "on_each_pair's_order": {"agree": 3, "disagree": 0}, "mean_difference": -0.02, "mean_absolute_difference_as_percent_of_the_mean_size": 0.7, "mean_absolute_difference_in_changes_between_members_as_percent_of_their_mean_size": 1.7}, "PBEsol against r²SCAN+rVV10": {"on_each_member's_sign": {"agree": 3, "disagree": 0}, "on_each_pair's_order": {"agree": 3, "disagree": 0}, "mean_difference": -0.347, "mean_absolute_difference_as_percent_of_the_mean_size": 11.9, "mean_absolute_difference_in_changes_between_members_as_percent_of_their_mean_size": 12.6}, "LDA against r²SCAN+rVV10": {"on_each_member's_sign": {"agree": 3, "disagree": 0}, "on_each_pair's_order": {"agree": 3, "disagree": 0}, "mean_difference": -0.307, "mean_absolute_difference_as_percent_of_the_mean_size": 10.5, "mean_absolute_difference_in_changes_between_members_as_percent_of_their_mean_size": 12.6}, "HSE06 against r²SCAN+rVV10": {"on_each_member's_sign": {"agree": 3, "disagree": 0}, "on_each_pair's_order": {"agree": 3, "disagree": 0}, "mean_difference": 1.39, "mean_absolute_difference_as_percent_of_the_mean_size": 47.7, "mean_absolute_difference_in_changes_between_members_as_percent_of_their_mean_size": 20.1}}}, {"quantity": "the barrier to uniform reversal by the tetragonal structure, in meV per formula unit", "methods_and_checks": ["DFT, from structures that the learned potential PET-MAD proposed. Each semilocal functional has its own relaxations, and any other method is a single point on those of r²SCAN+rVV10. A barrier is its top over the starting state, so it leaves out the larger climb from any lower structure on the way. Barriers have no measured values. The nearest checks against measurements follow, for r²SCAN+rVV10. The steepest slope of a uniform reversal's energy against its polarisation, on the route where it's least, against the coercive fields along c of (111) HfO2 films with Ce, Y or Zr: 7.7 times as large on 5 values (mark 50%). This missed our marks. Films switch by nuclei and moving walls."], "members": [{"member": "n = 0 (Zr32O64)", "r²SCAN+rVV10": 42.2, "r²SCAN": 40.8, "PBEsol": 41.5, "LDA": 39.0, "HSE06": 41.1, "RPA@r²SCAN": 45.6}, {"member": "n = 1 (Zr29La2CeO63)", "note": "Its own record lists a doubt. In LDA, the reversed state of the route by the tetragonal structure relaxed to a structure nearer to the tetragonal phase.", "r²SCAN+rVV10": 35.3, "r²SCAN": 33.8, "PBEsol": 31.7, "HSE06": 31.9}, {"member": "n = 2 (Zr26La4Ce2O62)", "note": "No value, as the reversed state relaxed to a structure nearer to the tetragonal phase."}], "agreement": {"margin": 2.0, "all methods": {"on_each_member's_sign": {"agree": 2, "disagree": 0}, "on_each_pair's_order": {"agree": 1, "disagree": 0}}, "r²SCAN against r²SCAN+rVV10": {"on_each_member's_sign": {"agree": 2, "disagree": 0}, "on_each_pair's_order": {"agree": 1, "disagree": 0}, "mean_difference": -1.45, "mean_absolute_difference_as_percent_of_the_mean_size": 3.7, "mean_absolute_difference_in_changes_between_members_as_percent_of_their_mean_size": 1.4}, "PBEsol against r²SCAN+rVV10": {"on_each_member's_sign": {"agree": 2, "disagree": 0}, "on_each_pair's_order": {"agree": 1, "disagree": 0}, "mean_difference": -2.15, "mean_absolute_difference_as_percent_of_the_mean_size": 5.5, "mean_absolute_difference_in_changes_between_members_as_percent_of_their_mean_size": 42.0}, "HSE06 against r²SCAN+rVV10": {"on_each_member's_sign": {"agree": 2, "disagree": 0}, "on_each_pair's_order": {"agree": 1, "disagree": 0}, "mean_difference": -2.25, "mean_absolute_difference_as_percent_of_the_mean_size": 5.8, "mean_absolute_difference_in_changes_between_members_as_percent_of_their_mean_size": 33.3}}}, {"quantity": "the barrier to uniform reversal across the cation planes, in meV per formula unit", "methods_and_checks": ["DFT, from structures that the learned potential PET-MAD proposed. Each semilocal functional has its own relaxations, and any other method is a single point on those of r²SCAN+rVV10. A barrier is its top over the starting state, so it leaves out the larger climb from any lower structure on the way. Barriers have no measured values. The nearest checks against measurements follow, for r²SCAN+rVV10. The steepest slope of a uniform reversal's energy against its polarisation, on the route where it's least, against the coercive fields along c of (111) HfO2 films with Ce, Y or Zr: 7.7 times as large on 5 values (mark 50%). This missed our marks. Films switch by nuclei and moving walls."], "members": [{"member": "n = 0 (Zr32O64)", "r²SCAN+rVV10": 129.1, "r²SCAN": 142.4, "PBEsol": 134.8, "LDA": 130.7, "HSE06": 163.8, "RPA@r²SCAN": 144.0}, {"member": "n = 1 (Zr29La2CeO63)", "r²SCAN+rVV10": 120.8, "r²SCAN": 131.8, "PBEsol": 123.6, "LDA": 122.5, "HSE06": 150.4}, {"member": "n = 2 (Zr26La4Ce2O62)", "note": "No value, as the reversed state relaxed to a structure nearer to the tetragonal phase."}], "agreement": {"margin": 2.0, "all methods": {"on_each_member's_sign": {"agree": 2, "disagree": 0}, "on_each_pair's_order": {"agree": 1, "disagree": 0}}, "r²SCAN against r²SCAN+rVV10": {"on_each_member's_sign": {"agree": 2, "disagree": 0}, "on_each_pair's_order": {"agree": 1, "disagree": 0}, "mean_difference": 12.2, "mean_absolute_difference_as_percent_of_the_mean_size": 9.7, "mean_absolute_difference_in_changes_between_members_as_percent_of_their_mean_size": 27.7}, "PBEsol against r²SCAN+rVV10": {"on_each_member's_sign": {"agree": 2, "disagree": 0}, "on_each_pair's_order": {"agree": 1, "disagree": 0}, "mean_difference": 4.25, "mean_absolute_difference_as_percent_of_the_mean_size": 3.4, "mean_absolute_difference_in_changes_between_members_as_percent_of_their_mean_size": 34.9}, "LDA against r²SCAN+rVV10": {"on_each_member's_sign": {"agree": 2, "disagree": 0}, "on_each_pair's_order": {"agree": 1, "disagree": 0}, "mean_difference": 1.65, "mean_absolute_difference_as_percent_of_the_mean_size": 1.3, "mean_absolute_difference_in_changes_between_members_as_percent_of_their_mean_size": 1.2}, "HSE06 against r²SCAN+rVV10": {"on_each_member's_sign": {"agree": 2, "disagree": 0}, "on_each_pair's_order": {"agree": 1, "disagree": 0}, "mean_difference": 32.2, "mean_absolute_difference_as_percent_of_the_mean_size": 25.7, "mean_absolute_difference_in_changes_between_members_as_percent_of_their_mean_size": 61.4}}}, {"quantity": "the barrier on the lowest free path found, in meV per formula unit", "methods_and_checks": ["DFT, from structures that the learned potential PET-MAD proposed. Each semilocal functional has its own relaxations, and any other method is a single point on those of r²SCAN+rVV10. A barrier is its top over the starting state, so it leaves out the larger climb from any lower structure on the way. On a free path the rows of atoms needn't reverse in step, so its barrier depends on the cell's size. The main method is r²SCAN+rVV10. The other methods have only the saddle that is highest in the main one. Barriers have no measured values. The nearest checks against measurements follow, for r²SCAN+rVV10. The steepest slope of a uniform reversal's energy against its polarisation, on the route where it's least, against the coercive fields along c of (111) HfO2 films with Ce, Y or Zr: 7.7 times as large on 5 values (mark 50%). This missed our marks. Films switch by nuclei and moving walls."], "members": [{"member": "n = 0 (Zr32O64)", "note": "Its rows are in step at its top.", "r²SCAN+rVV10": 42.2, "r²SCAN": 40.8, "PBEsol": 41.6, "LDA": 38.3, "HSE06": 40.9}, {"member": "n = 1 (Zr29La2CeO63)", "note": "Its own record lists a doubt. r²SCAN+rVV10 found no saddle near the free path's top, which was only relaxed across PET-MAD's path, and wasn't relaxed in other functionals.", "r²SCAN+rVV10": 26.5, "HSE06": 25.6}, {"member": "n = 2 (Zr26La4Ce2O62)", "note": "No value, for a reason that its own record gives."}], "agreement": {"margin": 2.0, "all methods": {"on_each_member's_sign": {"agree": 2, "disagree": 0}, "on_each_pair's_order": {"agree": 1, "disagree": 0}}, "HSE06 against r²SCAN+rVV10": {"on_each_member's_sign": {"agree": 2, "disagree": 0}, "on_each_pair's_order": {"agree": 1, "disagree": 0}, "mean_difference": -1.1, "mean_absolute_difference_as_percent_of_the_mean_size": 3.2, "mean_absolute_difference_in_changes_between_members_as_percent_of_their_mean_size": 2.5}}}, {"quantity": "the polarisation that reverses by the tetragonal structure, in μC/cm²", "methods_and_checks": ["DFT, from structures that the learned potential PET-MAD proposed. Each semilocal functional has its own relaxations, and any other method is a single point on those of r²SCAN+rVV10. The nearest checks against measurements follow, for r²SCAN+rVV10. The polarisation by the tetragonal route, against spontaneous ones inferred from Y-doped HfO2 films: 12% off on 3 values (mark 20%). This met our marks. That polarisation, against √3 times the remanent one of (111) HfO2 films with Ce, Y or Zr: 2.1 times as large on 5 values (mark 20%); the changes are 46% off; 2 of 2 go the right way. This missed our marks. A remanent value counts only the part of a film that is polar and switches."], "members": [{"member": "n = 0 (Zr32O64)", "r²SCAN+rVV10": 53.7, "r²SCAN": 51.7, "PBEsol": 54.5, "LDA": 56.4}, {"member": "n = 1 (Zr29La2CeO63)", "note": "Its own record lists a doubt. In LDA, the reversed state of the route by the tetragonal structure relaxed to a structure nearer to the tetragonal phase.", "r²SCAN+rVV10": 44.4, "r²SCAN": 42.5, "PBEsol": 44.7}, {"member": "n = 2 (Zr26La4Ce2O62)", "note": "No value, as the reversed state relaxed to a structure nearer to the tetragonal phase."}], "agreement": {"margin": 0.3, "all methods": {"on_each_member's_sign": {"agree": 2, "disagree": 0}, "on_each_pair's_order": {"agree": 1, "disagree": 0}}, "r²SCAN against r²SCAN+rVV10": {"on_each_member's_sign": {"agree": 2, "disagree": 0}, "on_each_pair's_order": {"agree": 1, "disagree": 0}, "mean_difference": -1.95, "mean_absolute_difference_as_percent_of_the_mean_size": 4.0, "mean_absolute_difference_in_changes_between_members_as_percent_of_their_mean_size": 1.1}, "PBEsol against r²SCAN+rVV10": {"on_each_member's_sign": {"agree": 2, "disagree": 0}, "on_each_pair's_order": {"agree": 1, "disagree": 0}, "mean_difference": 0.55, "mean_absolute_difference_as_percent_of_the_mean_size": 1.1, "mean_absolute_difference_in_changes_between_members_as_percent_of_their_mean_size": 5.4}}}, {"quantity": "the polarisation that reverses across the cation planes, in μC/cm²", "methods_and_checks": ["DFT, from structures that the learned potential PET-MAD proposed. Each semilocal functional has its own relaxations, and any other method is a single point on those of r²SCAN+rVV10. The nearest checks against measurements follow, for r²SCAN+rVV10. The polarisation by the tetragonal route, against spontaneous ones inferred from Y-doped HfO2 films: 12% off on 3 values (mark 20%). This met our marks. That polarisation, against √3 times the remanent one of (111) HfO2 films with Ce, Y or Zr: 2.1 times as large on 5 values (mark 20%); the changes are 46% off; 2 of 2 go the right way. This missed our marks. A remanent value counts only the part of a film that is polar and switches."], "members": [{"member": "n = 0 (Zr32O64)", "r²SCAN+rVV10": 66.5, "r²SCAN": 67.8, "PBEsol": 66.2, "LDA": 66.1}, {"member": "n = 1 (Zr29La2CeO63)", "r²SCAN+rVV10": 68.2, "r²SCAN": 69.4, "PBEsol": 68.7, "LDA": 69.3}, {"member": "n = 2 (Zr26La4Ce2O62)", "note": "No value, as the reversed state relaxed to a structure nearer to the tetragonal phase."}], "agreement": {"margin": 0.3, "all methods": {"on_each_member's_sign": {"agree": 2, "disagree": 0}, "on_each_pair's_order": {"agree": 1, "disagree": 0}}, "r²SCAN against r²SCAN+rVV10": {"on_each_member's_sign": {"agree": 2, "disagree": 0}, "on_each_pair's_order": {"agree": 1, "disagree": 0}, "mean_difference": 1.25, "mean_absolute_difference_as_percent_of_the_mean_size": 1.9, "mean_absolute_difference_in_changes_between_members_as_percent_of_their_mean_size": 5.9}, "PBEsol against r²SCAN+rVV10": {"on_each_member's_sign": {"agree": 2, "disagree": 0}, "on_each_pair's_order": {"agree": 1, "disagree": 0}, "mean_difference": 0.1, "mean_absolute_difference_as_percent_of_the_mean_size": 0.6, "mean_absolute_difference_in_changes_between_members_as_percent_of_their_mean_size": 47.1}, "LDA against r²SCAN+rVV10": {"on_each_member's_sign": {"agree": 2, "disagree": 0}, "on_each_pair's_order": {"agree": 1, "disagree": 0}, "mean_difference": 0.35, "mean_absolute_difference_as_percent_of_the_mean_size": 1.1, "mean_absolute_difference_in_changes_between_members_as_percent_of_their_mean_size": 88.2}}}]}